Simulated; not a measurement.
{"formula": "YRh3As", "space_group": "I4mm", "property": "Bader charges", "method": {"name": "r²SCAN, with Bader's analysis of the density", "program": "our DFT code", "known_error": "In our tests on over 100 crystals, our DFT code's and VASP's mean charges of an element differed by 0.01 e in the median, and by about 0.3 e at most, in perchlorates, where our DFT code's match a calculation with all the electrons."}, "notes": ["Sites are numbered by element in the order of the structure's list, and are given only where an element's atoms differ by 0.05 e or more.", "A Bader charge is not an oxidation state: in a salt it's usually smaller, and in an alloy it also counts how the atoms share the space.", "Our own script averages the atoms' charges, and gives any maximum of the density on a bond between two like atoms of a non-metal or metalloid to those atoms.", "Electrons between the atoms, as in an electride, count as an atom's unless the density has a maximum there."], "values": {"mean_charges_e": {"Y": 1.81, "Rh": -0.55, "As": -0.14}, "charges_of_unlike_sites_e": {"Rh1": -0.85, "Rh2": -0.41}, "mean_basin_volumes_Å3": {"Y": 14.8, "Rh": 18.4, "As": 16.1}}, "structure": {"cell": {"a": 3.993, "c": 10.805}, "sites": [["Y", "2a", 0, 0, 0], ["Rh", "2a", 0, 0, 0.4176], ["Rh", "4b", 0, 0.5, 0.2543], ["As", "2a", 0, 0, 0.6312]], "relaxed_in": "r²SCAN", "starting_structure": "a calculated one from the Alexandria database"}, "ground_state": {"method": "r²SCAN", "program": "our DFT code", "energy_above_hull_meV_per_atom": 39, "magnetic_order": "none"}, "run_times": {"this_property": ["Our DFT code, r²SCAN single point with Bader charges (5 atoms, 972 k-points): 23 s on 4 vCPUs (AMD EPYC)."]}}